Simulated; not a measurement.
{"formula": "NbCoAl", "space_group": "P-62m", "property": "Bader charges", "method": {"name": "r²SCAN, with Bader's analysis of the density", "program": "our DFT code", "known_error": "In our tests on over 100 crystals, our DFT code's and VASP's mean charges of an element differed by 0.01 e in the median, and by about 0.3 e at most, in perchlorates, where our DFT code's match a calculation with all the electrons."}, "notes": ["Sites are numbered by element in the order of the structure's list, and are given only where an element's atoms differ by 0.05 e or more.", "A Bader charge is not an oxidation state: in a salt it's usually smaller, and in an alloy it also counts how the atoms share the space.", "Our own script averages the atoms' charges, and gives any maximum of the density on a bond between two like atoms of a non-metal or metalloid to those atoms.", "Electrons between the atoms, as in an electride, count as an atom's unless the density has a maximum there.", "The remaining notes are on the crystal's structure and ground state.", "r²SCAN puts the magnetic metals Cr, Fe and Co too low in energy beside many of their compounds, so one that has been made can seem unstable, most of all where that element is among its competing phases.", "r²SCAN can give a metal moments that are too large, or that the real one lacks, and can choose the wrong order."], "structure": {"cell": {"a": 6.948, "c": 3.078}, "sites": [["Nb", "3f", 0.3924, 0, 0], ["Co", "1a", 0, 0, 0], ["Co", "2d", "1/3", "2/3", 0.5], ["Al", "3g", 0.733, 0, 0.5]], "relaxed_in": "r²SCAN", "starting_structure": "a calculated one from the Alexandria database"}, "values": {"mean_charges_e": {"Nb": 0.86, "Co": -2.16, "Al": 1.3}, "charges_of_unlike_sites_e": {"Co1": -2.87, "Co2": -1.81}, "mean_basin_volumes_Å3": {"Nb": 15.0, "Co": 19.4, "Al": 8.4}}, "ground_state": {"method": "r²SCAN", "program": "our DFT code", "energy_above_hull_meV_per_atom": 106, "magnetic_order": "ferromagnetic"}, "run_times": {"this_property": ["Our DFT code, r²SCAN single point with Bader charges (9 atoms, 784 k-points, spin-polarised): 2.5 min on 4 vCPUs (Intel Xeon)."]}}